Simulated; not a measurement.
{"material": "amorphous SiO₂/largely crystalline HfO₂ with an oxide layer of 75% Ag and 25% Mo", "family": "dipole layers between amorphous silica and largely crystalline hafnia", "design": {"dopant": "Mo", "codopant": "Ag", "share": 75}, "added_cations_1e14_per_cm2": {"Ag": 5.44, "Mo": 1.81}, "method": "Learned potentials made this structure. NEP89 quenched the two films, and PET-MAD relaxed them, and then, with every mass set to 25 u, melted the middle of the stack at 5000 K, held it at 3200 K for 4.5 ps, cooled it to 1400 K in 9 ps and then to 100 K, and relaxed it. r²SCAN at 500 eV (PAW, Γ point, dipole correction) then relaxed it for up to 12 steps, towards 0.12 eV/Å. Atoms tagged 0 stayed where the potentials put them, and those tagged 2 moved as one body. The undoped stacks' and crystalline oxides' values were calculated beforehand in the DFT code, with the same PAW files. A threshold shift is the vacuum step of a blank, which is the same stack with a layer of HfO₂, less this stack's.", "check_against_measurements": "This method missed its check: for six elements, differences between mean shifts were 0.32 V off, where 0.25 was allowed and predicting no change gives 0.44. That supports a large change's direction, and not its size. The other quantities are unchecked. No measured shift was compared for Ag. No measured shift was compared for Mo.", "limits": "There is no silicon channel, gate metal or fixed charge, and the layer was put at the interface by hand. The potentials have no explicit long-range electrostatics. PET-MAD's energies favour large dipoles more than r²SCAN's do, so it probably exaggerates differences between layers. The slab's free faces can set its gap. The melt's height is fixed by an assumed volume for each oxide, which the added thickness mostly repeats.", "note": "This is one small glass. Its step scatters from glass to glass by 0.6 to 1.2 V, depending on the layer, so only the mean of many is a prediction. A state's shares are as the DFT code divides it among the atoms, and another division would give other shares.", "zero_of_the_shifts": "The blank only adds HfO₂ to HfO₂, which should shift nothing, yet its vacuum step lies 0.26 ± 0.05 V from that of the stack with no layer, for an unknown cause. So the zero of these shifts is unsure by about that much, and those from the blank were mostly more negative than the measured ones.", "threshold_shift_of_all_cells_V": {"mean": -0.892, "standard_error": 0.084, "cells": 124, "mean_from_the_stack_with_no_layer": -0.617}, "r2SCAN": {"vacuum_step_hafnia_less_silica_eV": -1.562, "slab_gap_eV": 1.541, "highest_filled_state_shares": {"O": 0.47, "Si": 0.03, "Hf": 0.0, "Ag": 0.49, "Mo": 0.01}, "lowest_empty_state_shares": {"O": 0.36, "Si": 0.01, "Hf": 0.02, "Ag": 0.03, "Mo": 0.59}, "threshold_shift_V": -0.022, "largest_force_left_eV_per_angstrom": 0.106, "dopants": {"Ag": {"effective_coordination_number": 3.23, "oxygen_bond_angstrom": 2.326, "share_of_its_oxygens_on_Si": 0.42, "share_of_its_oxygens_on_Hf": 0.53}, "Mo": {"effective_coordination_number": 4.04, "oxygen_bond_angstrom": 1.795, "share_of_its_oxygens_on_Si": 0.11, "share_of_its_oxygens_on_Hf": 0.56}}, "Si_O_Si_bridges": 46, "oxygens_on_one_Si": 4, "O_O_bonds": 0}, "structure_from_the_learned_potentials": {"cell_angstrom": [10.5, 10.5, 29.0], "elements": "O O Si O O O O Si O O O Si O O O Si O Si Si O O O O O O O Si O Si Si O O O Si O O Si O Si O Si O O O O Si O O Si O Si O O O O Si O O Si O O Si Si O O Si Si O Si Si O O O Hf O Hf O Hf Hf Hf Hf Hf O O O O O Hf O O O O O O O Hf O Hf O Hf O Hf O O Hf O Hf O Hf O O O Hf O O O O Hf O O O O O Hf O Hf Hf O O O Hf O Hf O O O O Hf O Hf O O O O O O Ag Ag Ag Mo O O Ag Ag O O O Ag Mo O O", "tags": "01110110011110011111010011011001010100000110011000001100011110110000110111122212122222121112121122212221112212111122212212121121121111112222212111111111111111111", "positions_angstrom": [[8.967, 6.445, 8.317], [10.016, 10.214, 12.74], [0.787, 4.097, 14.24], [4.995, 6.726, 9.899], [9.405, 0.626, 8.203], [8.557, 6.16, 12.615], [9.338, 4.825, 10.501], [9.169, 3.607, 6.448], [5.308, 5.463, 5.489], [5.932, 2.62, 13.841], [7.891, 8.763, 12.67], [7.562, 7.308, 11.999], [3.654, 7.789, 11.838], [7.286, 8.563, 8.08], [1.901, 3.538, 7.73], [0.82, 0.221, 11.905], [8.421, 10.464, 10.627], [2.051, 4.357, 9.129], [9.642, 10.298, 9.547], [2.873, 9.448, 9.831], [4.008, 9.13, 7.569], [3.647, 4.655, 9.199], [6.119, 5.39, 7.922], [0.86, 5.498, 8.99], [4.608, 10.275, 11.537], [7.718, 0.963, 12.955], [3.455, 10.267, 8.565], [7.745, 3.603, 12.208], [3.329, 9.272, 11.384], [6.698, 5.622, 6.37], [3.082, 10.198, 5.407], [0.484, 0.227, 10.318], [2.336, 0.606, 7.741], [8.46, 10.214, 12.236], [7.866, 4.524, 6.023], [1.114, 1.736, 12.305], [9.377, 0.523, 6.576], [7.292, 7.122, 6.014], [1.704, 3.716, 6.127], [3.676, 7.601, 5.274], [1.979, 0.696, 6.146], [2.059, 9.767, 12.273], [6.074, 6.82, 12.245], [3.804, 6.419, 7.454], [4.608, 0.813, 9.087], [2.187, 2.889, 11.869], [6.072, 1.93, 11.15], [8.884, 2.026, 6.123], [8.414, 7.812, 8.991], [9.402, 3.874, 8.033], [4.685, 5.792, 8.645], [0.396, 0.261, 5.998], [1.648, 3.634, 10.534], [2.129, 3.687, 13.326], [2.661, 4.949, 5.564], [9.754, 5.168, 8.938], [0.123, 4.007, 5.765], [10.077, 4.082, 13.121], [6.865, 2.296, 12.514], [4.039, 5.152, 11.936], [7.811, 7.465, 10.423], [7.172, 8.71, 6.446], [8.972, 4.66, 12.079], [3.529, 2.129, 11.369], [8.358, 9.813, 6.077], [4.127, 9.036, 5.953], [3.829, 6.07, 5.871], [2.122, 2.226, 5.57], [4.646, 6.531, 11.5], [4.699, 1.193, 10.73], [5.762, 9.239, 5.78], [9.728, 8.738, 9.15], [0.55, 3.152, 15.618], [7.468, 3.257, 18.424], [3.963, 1.781, 19.678], [3.896, 9.475, 22.192], [0.394, 5.594, 23.671], [2.143, 1.639, 23.295], [3.88, 8.434, 18.341], [7.391, 4.231, 22.202], [5.644, 5.883, 19.594], [2.144, 6.891, 23.3], [9.134, 5.641, 21.72], [7.396, 8.039, 23.726], [9.132, 0.39, 21.708], [0.394, 8.037, 23.722], [3.907, 9.756, 20.071], [0.393, 4.228, 22.197], [7.417, 7.005, 19.834], [2.278, 9.802, 18.093], [8.931, 9.87, 18.098], [5.646, 8.361, 21.911], [5.615, 9.688, 18.153], [2.142, 5.64, 21.716], [3.868, 7.001, 19.787], [0.388, 8.637, 18.162], [7.391, 2.786, 23.724], [7.393, 9.477, 22.192], [9.14, 3.115, 21.908], [9.22, 5.955, 19.562], [9.143, 8.361, 21.908], [0.392, 9.476, 22.193], [7.388, 0.344, 23.666], [0.402, 4.482, 19.831], [7.378, 8.44, 18.379], [0.381, 10.065, 19.903], [9.139, 1.64, 23.294], [5.642, 3.114, 21.91], [2.28, 0.563, 19.595], [5.645, 5.643, 21.718], [5.653, 4.439, 18.197], [6.251, 0.591, 15.666], [0.435, 3.508, 17.813], [4.233, 2.866, 16.16], [3.895, 0.341, 23.665], [2.145, 3.111, 21.905], [0.394, 2.784, 23.717], [9.003, 0.594, 19.616], [5.641, 0.391, 21.706], [3.894, 8.036, 23.722], [5.921, 6.007, 15.227], [2.144, 8.361, 21.908], [7.364, 9.748, 20.075], [5.645, 6.89, 23.304], [3.99, 8.128, 16.27], [3.914, 3.287, 18.312], [5.641, 1.637, 23.295], [0.392, 7.104, 19.877], [5.794, 1.976, 17.91], [0.385, 0.344, 23.664], [5.658, 0.606, 19.548], [7.476, 4.5, 20.039], [2.081, 5.913, 19.542], [9.111, 4.661, 17.881], [5.674, 7.194, 18.001], [1.772, 2.108, 18.393], [7.39, 5.594, 23.682], [9.142, 6.891, 23.304], [3.89, 2.783, 23.724], [3.894, 4.228, 22.199], [2.14, 0.388, 21.712], [2.26, 4.589, 17.896], [3.893, 5.593, 23.674], [3.835, 4.479, 20.024], [7.346, 1.789, 19.851], [7.344, 3.18, 16.247], [0.083, 7.534, 15.094], [8.572, 10.124, 15.582], [8.148, 5.734, 16.076], [5.671, 7.733, 15.588], [5.541, 8.56, 14.134], [0.915, 5.591, 14.799], [4.338, 4.836, 14.058], [0.536, 0.902, 15.744], [2.023, 7.318, 18.002], [7.278, 8.348, 16.25], [0.215, 9.306, 16.239], [2.649, 6.491, 15.692], [5.895, 2.259, 15.713], [9.438, 2.183, 18.417], [9.201, 7.359, 18.01]]}, "structure_after_r2SCAN": {"cell_angstrom": [10.5, 10.5, 29.0], "elements": "O O Si O O O O Si O O O Si O O O Si O Si Si O O O O O O O Si O Si Si O O O Si O O Si O Si O Si O O O O Si O O Si O Si O O O O Si O O Si O O Si Si O O Si Si O Si Si O O O Hf O Hf O Hf Hf Hf Hf Hf O O O O O Hf O O O O O O O Hf O Hf O Hf O Hf O O Hf O Hf O Hf O O O Hf O O O O Hf O O O O O Hf O Hf Hf O O O Hf O Hf O O O O Hf O Hf O O O O O O Ag Ag Ag Mo O O Ag Ag O O O Ag Mo O O", "tags": "01110110011110011111010011011001010100000110011000001100011110110000110111122212122222121112121122212221112212111122212212121121121111112222212111111111111111111", "positions_angstrom": [[8.967, 6.445, 8.317], [10.003, 10.359, 12.743], [0.925, 4.456, 14.02], [4.98, 6.78, 9.861], [9.405, 0.626, 8.203], [8.471, 6.143, 12.636], [9.332, 4.905, 10.479], [9.169, 3.607, 6.448], [5.308, 5.463, 5.489], [5.901, 2.847, 13.566], [8.018, 8.758, 12.645], [7.562, 7.342, 11.98], [3.613, 7.817, 11.822], [7.286, 8.563, 8.08], [1.901, 3.538, 7.73], [0.831, 0.292, 11.909], [8.414, 10.488, 10.614], [2.05, 4.365, 9.114], [9.647, 10.315, 9.551], [2.846, 9.465, 9.825], [4.008, 9.13, 7.569], [3.646, 4.664, 9.206], [6.119, 5.39, 7.922], [0.86, 5.498, 8.99], [4.553, 10.329, 11.532], [7.652, 0.97, 12.929], [3.455, 10.267, 8.565], [7.884, 3.53, 12.08], [3.296, 9.306, 11.38], [6.698, 5.622, 6.37], [3.082, 10.198, 5.407], [0.469, 0.299, 10.329], [2.336, 0.606, 7.741], [8.462, 10.25, 12.215], [7.866, 4.524, 6.023], [1.238, 1.77, 12.341], [9.377, 0.523, 6.576], [7.292, 7.122, 6.014], [1.704, 3.716, 6.127], [3.676, 7.601, 5.274], [1.979, 0.696, 6.146], [2.011, 9.762, 12.269], [6.047, 6.972, 12.208], [3.804, 6.419, 7.454], [4.608, 0.813, 9.087], [2.253, 2.945, 11.823], [6.134, 1.908, 11.012], [8.884, 2.026, 6.123], [8.414, 7.812, 8.991], [9.402, 3.874, 8.033], [4.685, 5.792, 8.645], [0.396, 0.261, 5.998], [1.633, 3.599, 10.483], [2.212, 3.851, 13.188], [2.661, 4.949, 5.564], [9.754, 5.168, 8.938], [0.123, 4.007, 5.765], [10.164, 4.224, 13.012], [6.882, 2.325, 12.376], [4.129, 5.197, 11.911], [7.812, 7.45, 10.412], [7.172, 8.71, 6.446], [8.988, 4.701, 12.033], [3.608, 2.223, 11.321], [8.358, 9.813, 6.077], [4.127, 9.036, 5.953], [3.829, 6.07, 5.871], [2.122, 2.226, 5.57], [4.649, 6.602, 11.461], [4.712, 1.218, 10.695], [5.762, 9.239, 5.78], [9.726, 8.747, 9.179], [0.689, 3.634, 15.441], [7.563, 3.876, 17.991], [4.059, 2.404, 19.294], [3.998, 10.131, 21.758], [0.497, 6.25, 23.238], [2.245, 2.294, 22.862], [3.972, 9.063, 17.906], [7.494, 4.887, 21.768], [5.746, 6.507, 19.152], [2.247, 7.546, 22.866], [9.236, 6.297, 21.287], [7.498, 8.695, 23.293], [9.234, 1.046, 21.275], [0.496, 8.692, 23.289], [3.999, 10.384, 19.648], [0.496, 4.884, 21.764], [7.508, 7.639, 19.407], [2.39, 10.457, 17.646], [9.019, 10.531, 17.631], [5.749, 9.016, 21.478], [5.71, 10.304, 17.752], [2.245, 6.296, 21.283], [3.975, 7.638, 19.358], [0.502, 9.238, 17.751], [7.494, 3.442, 23.291], [7.496, 10.133, 21.758], [9.243, 3.77, 21.475], [9.298, 6.59, 19.126], [9.245, 9.016, 21.474], [0.495, 10.132, 21.76], [7.491, 1.0, 23.233], [0.49, 5.131, 19.446], [7.488, 9.066, 17.939], [0.48, 10.687, 19.479], [9.242, 2.296, 22.861], [5.744, 3.77, 21.477], [2.381, 1.186, 19.172], [5.748, 6.299, 21.285], [5.749, 5.048, 17.771], [6.122, 0.992, 15.453], [0.528, 4.137, 17.48], [4.248, 3.432, 15.812], [3.998, 0.997, 23.231], [2.248, 3.767, 21.472], [0.496, 3.44, 23.284], [9.104, 1.216, 19.182], [5.743, 1.047, 21.273], [3.997, 8.691, 23.289], [6.046, 6.549, 14.971], [2.246, 9.017, 21.474], [7.48, 10.378, 19.644], [5.748, 7.546, 22.871], [4.068, 8.709, 15.86], [3.972, 3.904, 17.928], [5.744, 2.293, 22.861], [0.487, 7.736, 19.446], [5.836, 2.586, 17.542], [0.488, 0.999, 23.231], [5.749, 1.219, 19.14], [7.578, 5.136, 19.603], [2.19, 6.562, 19.124], [9.184, 5.285, 17.441], [5.776, 7.818, 17.574], [1.895, 2.767, 18.049], [7.493, 6.25, 23.249], [9.245, 7.547, 22.87], [3.993, 3.439, 23.291], [3.996, 4.883, 21.765], [2.243, 1.044, 21.278], [2.352, 5.238, 17.505], [3.996, 6.249, 23.24], [3.942, 5.126, 19.608], [7.443, 2.412, 19.403], [7.434, 3.568, 15.846], [0.194, 7.955, 14.698], [8.684, 10.796, 15.23], [8.373, 6.201, 15.434], [5.779, 8.283, 15.238], [5.613, 9.021, 13.739], [1.073, 6.011, 14.359], [4.424, 5.078, 14.052], [0.747, 1.368, 15.468], [2.135, 7.954, 17.592], [7.39, 8.95, 15.837], [0.347, 9.753, 15.824], [2.777, 7.059, 15.209], [5.902, 2.674, 15.463], [9.558, 2.823, 18.062], [9.295, 7.991, 17.604]]}, "run_times": ["melt and quench of 2 cells with the learned potential PET-MAD, 64 runs (161 atoms): 1,907 to 6,423 s each on 4 vCPUs (AMD EPYC, Intel Xeon).", "r²SCAN relaxation, 124 runs (161 atoms): 119 to 1,151 s each on 16 vCPUs (AMD EPYC, Intel Xeon).", "HSE06 single point, 4 runs (161 atoms): 482 to 932 s each on 16 vCPUs (AMD EPYC, Intel Xeon)."]}